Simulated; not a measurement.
{"defect": "a dangling bond on Si, backed by two Ge and one Si", "passivant": "As in place of the Si", "place": "0.6 Å into the Si₀.₇₅Ge₀.₂₅ from interface 4, the lower (001) face of Si₀.₇₅Ge₀.₂₅ under SiO₂", "stack": "HfO₂/SiO₂ on Si₀.₇₅Ge₀.₂₅(001)", "series": ["one dangling bond's passivants (at H116, a dangling bond on Si, backed by two Ge and one Si) in a stack of HfO₂/SiO₂ on Si₀.₇₅Ge₀.₂₅(001), by the passivant", "As in place of the Si on the dangling bonds in a stack of HfO₂/SiO₂ on Si₀.₇₅Ge₀.₂₅(001)"], "model": "The clean cell has 289 atoms and is 10.9 × 10.9 Å in the plane. It repeats 16 Å of Si₀.₇₅Ge₀.₂₅, 6 Å of amorphous SiO₂, 10 Å of amorphous HfO₂ and 6 Å of amorphous SiO₂, with no vacuum. The cell is a periodic stack of 16 Å of Si₀.₇₅Ge₀.₂₅(001), at Si's r²SCAN lattice in the plane, and 10 Å of amorphous HfO₂, of about 9.5 g/cm³, with 6 Å of amorphous SiO₂ between them on each side. The alloy is ordered, and its outermost plane on each face is all Si. The channel's two faces have 24 Si–O and 4 Si–H bonds, and 2 Si–Si between their own atoms. The film has just enough oxygen to close every shell. The learned potentials NEP89 and PET-MAD melted the film and cooled it over about 160 ps, with restraints that kept the faces' chosen bonds, the layers and a small dipole, and kept it from crystallising. It was chosen from several such quenches for a clean gap and a weak field in the channel, in r²SCAN, as HfO₂/SiO₂ on Si(001), whose elements were then changed. r²SCAN made and undid 12 defects in it, to let it settle, and relaxed its atoms and its period. A real interface has many local structures, and this is only one model.", "method": "Plane-wave PAW DFT in our DFT code, with waves that fade out about a cutoff of 510 eV and end at 561, the one k-point (¼, ¼, ¼) and 0.01 eV of Gaussian smearing. The meta-GGA r²SCAN and the screened hybrid HSE06 each relaxed all the atoms, at a fixed lattice. The learned potential PET-MAD, which knows no charge, relaxed 11 starts of the bare defect and 16 with the passivant, and proposed their forms. Rough neutral single points, and then the relaxed states' orbitals, suggested which charges could be stable with the Fermi level between about -1.6 and 2.5 eV on HSE06's scale below. No charge past ±4 was tried, nor past ±2 in a cell that differs from the clean one only by an O atom or an added H. r²SCAN relaxed the likeliest forms, and any that were built by rule, with the charge +1, 0 or −1 when bare and 0, −1 or −2 with the passivant. HSE06 relaxed the lowest of them, and further starts. Each charge's lowest state was then solved again with a free spin and a search for lower electronic states. A charge counts only if it stays at the defect, and its periodic images are removed by this study's own solution of Komsa and Pasquarello's model for layered dielectrics. The single points are only of the charges that HSE06 holds. So small a cell can't show a shallow level. A layer's band edges are calculated apart, in the same functional on a k-mesh, and lined up by the potential at its inner atoms. They are the bulk material's, and lack a thin layer's confinement, though a monolayer's are those of the lone sheet. A crystal's have r²SCAN's shift from spin–orbit coupling, which nothing else has, and a glass's lie in the tails of its bands. No energy has vibrations or temperature.", "known_errors": "Against 10 measured activation energies of H₂'s reaction with dangling bonds and of the H's loss, with zero-point terms, HSE06 was 0.35 eV off on average (16% of their size). That missed our marks, but beat predicting no change between like cases. The others' mean misses were: HISS 0.36 eV (17%), r²SCAN 0.39 eV (18%). At the Si and Ge of a channel, its barriers counted from H₂ in the gas were on average 0.33 eV too low (21%), and its energies to free an H atom 0.48 eV too high (18%). Some of the measured barriers count from H₂ dissolved in the oxide, which could move that first error by 0.1 eV (6%) either way. Those are all in Si, SiGe, SiC or SiO₂, and no other material's, passivant's or step's energy was checked. r²SCAN's anharmonic X–H stretches were on average 2.6% from 12 measured ones, some of them on free surfaces. That failed our check, as it did no better between like cases than predicting no change. Against 10 measured levels of dangling bonds at Si and SiC under SiO₂, HSE06 was 0.58 eV off on average (28% of the gap). That failed our check, as it did no better between like cases than predicting no change. On Si its +1/0 levels were on average 0.31 eV too low (28%), and its 0/−1 levels 0.13 eV too high (12%). On SiC those of a C adatom over a second-layer C, which may not be the measured centre, were 2.01 eV too high (62%). Against 46 measured levels of main-group defects in bulk crystals, placed in the middle of such stacks' channels, HSE06 gave a value for 43, and was 0.13 eV off on average (7% of the gap). That missed our marks, but beat predicting no change between like cases. Against 24 measured levels of transition metals placed likewise, HSE06 was 0.18 eV off on average (13% of the gap). That passed our check. Against 9 measured levels in insulators, which are less surely assigned, HSE06 gave a value for 7, and was 0.54 eV off on average (8% of the insulator's calculated gap), mostly too low. That missed our marks, but beat predicting no change between like cases. Against 36 measured valence offsets at insulators, HSE06 was 0.73 eV off on average (36% of their size), mostly too low. That missed our marks, but beat predicting no change between like cases. HSE06's isotropic hyperfine couplings were a median of 22% from 9 measured ones. That missed our marks, but beat predicting no change between like cases. This stack's HSE06 barrier for holes from amorphous HfO₂ into amorphous SiO₂, as a mean over its interfaces, is 0.54 eV (53%) under the median of 2 laboratories' measurements. A 4×4 k-mesh moved r²SCAN's formation energies of seven defects by up to 0.03 eV (about 1%) in a stack on Si that is 12 Å wide, and a Si vacancy's by 0.18 eV (about 5%) in one of 11 Å. The search for forms had one round unless the method says two, and it can miss a lower one, above all in a glass. After one round, a harder search put some charge over 0.1 eV lower in r²SCAN in 18 of 70 random defects, by 0.55 eV on average (19% of those formation energies) and up to 1.3. After two, a third round did so in 8 of 50 others, by 0.47 eV on average (23% of those formation energies) and up to 1.0. A state with fewer than two unpaired electrons had our DFT code's light search for lower electronic states, and its standard one lowered none of 180 such states. In 139 defects, VASP's r²SCAN levels on the same structures differed by 0.02 eV on average (0.8% of the first layer's HSE06 gap). In 73 cases drawn at random, a wider search from another seed found a passivated form over 0.1 eV lower in r²SCAN for 21, by up to 3.44 eV (74% of its binding energy). In 69 cases, VASP's r²SCAN binding energy on the same structures differed by 0.03 eV on average (0.5%).", "notes": ["Bare: At a level outside the gap of Si₀.₇₅Ge₀.₂₅, one of the two charges would in time give its carrier to those bands. It stays at the defect here, since this thin cell's gap is wider or its own atoms hold it.", "With the passivant: Other charges were tried only in r²SCAN, which gave none that HSE06 took up. This cell can't show a shallow level."], "conventions": "Edges, levels and orbitals count from each functional's own valence edge of Si₀.₇₅Ge₀.₂₅, where that layer comes nearest to the bare defect. A built-in field makes that edge vary with depth, which moves any energy that changes the charge. A binding energy is what it takes to remove the passivant, and a reaction energy is negative where passivation gives energy off. A solid element has its r²SCAN structure, with rVV10 for As, a dense k-mesh, and no spin unless it's Cr, Mn, Fe, Co or Ni. An energy at an edge or at mid-gap has the Fermi level there in Si₀.₇₅Ge₀.₂₅, and each defect in its lowest held charge. Atoms keep their numbers in the clean stack, added ones follow those, and z runs across the layers. Each near atom is at its periodic image nearest the defect, so a bond may cross the cell's edge. An IAO charge is an atom's charge in our DFT code's intrinsic atomic orbitals.", "band_edges_eV": {"HSE06": {"Si₀.₇₅Ge₀.₂₅": {"valence": 0.0, "conduction": 0.91}, "amorphous HfO₂": {"valence": -3.5, "conduction": 2.05}, "amorphous SiO₂": {"valence": -4.07, "conduction": 3.4}}, "HISS": {"Si₀.₇₅Ge₀.₂₅": {"valence": 0.0, "conduction": 1.17}, "amorphous HfO₂": {"valence": -3.94, "conduction": 2.42}, "amorphous SiO₂": {"valence": -4.61, "conduction": 3.93}}, "TASK": {"Si₀.₇₅Ge₀.₂₅": {"valence": 0.0, "conduction": 0.84}, "amorphous HfO₂": {"valence": -3.25, "conduction": 2.07}, "amorphous SiO₂": {"valence": -3.86, "conduction": 4.64}}, "r²SCAN": {"Si₀.₇₅Ge₀.₂₅": {"valence": 0.0, "conduction": 0.57}, "amorphous HfO₂": {"valence": -2.99, "conduction": 1.46}, "amorphous SiO₂": {"valence": -3.46, "conduction": 2.9}}, "G₀W₀ from HSE06, in the bulk crystal, on HSE06's scale, with no like correction to the defect's levels": {"known_error": "G₀W₀'s edges aren't shown to be better than the hybrids'. It has no vertex terms or vibrations, its gap of Si is 1.41 eV, or 26% over the 1.12 measured at room temperature, and a start from r²SCAN made seven crystals' gaps 6 to 15% narrower.", "Si₀.₇₅Ge₀.₂₅": {"valence": -0.55, "conduction": 0.63}}}, "reaction_energy_at_mid-gap_eV": {"exchanging atoms with grey As and Si": {"HSE06": -1.52, "HISS": -1.58, "r²SCAN": -1.46}}, "effect on the gap of Si₀.₇₅Ge₀.₂₅": {"bare, it has a deep level in the gap; with the passivant, it is neutral across the gap": ["HSE06", "HISS", "r²SCAN"]}, "lowest_held_charges_as_the_Fermi_level_rises_through_that_gap": {"bare": {"HSE06": ["0", "−1"], "HISS": ["0", "−1"], "TASK": ["0", "−1"], "r²SCAN": ["0", "−1"]}, "passivated": {"HSE06": ["0"], "HISS": ["0"], "r²SCAN": ["0"]}}, "charge_transition_levels_eV": {"bare": {"+1/0": {"HSE06": -0.3, "HISS": -0.25, "TASK": -0.45}, "0/−1": {"HSE06": 0.49, "HISS": 0.81, "TASK": 0.43, "r²SCAN": 0.28}}, "passivated": "No deep level was found."}, "agreement_of_the_functionals": {"all_give_the_reaction_with_the_elements_one_sign": true, "all_give_one_effect_on_the_gap": true}, "bare_at_mid-gap_in_HSE06": [{"charge": "0", "net_spin_moment_mu_B": 1, "atoms": [{"atom": "Si6", "bonds_angstrom": {"Ge16": 2.363, "Ge9": 2.365, "Si5": 2.393}, "bond_angles_degrees": [103.6, 106.4, 109.9], "iao_charge": -0.01, "iao_charge_in_the_clean_stack": 0.11}], "largest_move_of_a_host_atom_angstrom": {"within 5 Å": 0.12, "beyond": 0.08}, "hirshfeld_spins": {"Si6": 0.55}, "hyperfine_couplings_MHz": [{"atom": "Si6", "isotope": "Si-29", "isotropic": -297.1, "principal_values": [-434.2, -229.7, -227.4]}, {"atom": "Si21", "isotope": "Si-29", "isotropic": -46.2, "principal_values": [-53.0, -43.4, -42.1]}, {"atom": "Si22", "isotope": "Si-29", "isotropic": -39.2, "principal_values": [-46.0, -36.2, -35.3]}, {"atom": "Si5", "isotope": "Si-29", "isotropic": -11.0, "principal_values": [-23.6, -5.5, -3.7]}], "localised_orbitals": [{"eV": -0.62, "spin": "up", "filling": 1.0, "share_on_the_near_atoms": 0.65, "largest_shares": {"Si6": 0.32, "Ge16": 0.05, "Si21": 0.05}}, {"eV": 0.89, "spin": "down", "filling": 0.0, "share_on_the_near_atoms": 0.74, "largest_shares": {"Si6": 0.39, "Si5": 0.07}}], "included_correction_for_periodic_images_eV": 0.0}], "passivated_in_HSE06": [{"charge": "0", "net_spin_moment_mu_B": 0, "atoms": [{"atom": "As290", "bonds_angstrom": {"Si5": 2.44, "Ge9": 2.443, "Ge16": 2.444}, "bond_angles_degrees": [96.7, 98.4, 101.2], "iao_charge": -0.16}], "new_bonds_angstrom": {"Si5–As290": 2.44, "Ge9–As290": 2.44, "Ge16–As290": 2.44}, "largest_move_of_a_host_atom_angstrom": {"within 5 Å": 0.07, "beyond": 0.03}, "included_correction_for_periodic_images_eV": 0.0, "near_atoms_angstrom": {"As290": [0.0, 0.0, 0.0], "Si5": [-1.65, -1.77, 0.3], "Ge9": [1.72, -0.85, 1.51], "Ge16": [-0.87, 1.72, 1.5], "O276": [1.27, -0.34, -3.12], "O161": [-1.46, -0.71, -2.97], "O115": [-2.1, -2.41, -1.15], "O213": [-0.6, 1.69, -2.94], "Si131": [-0.25, 0.21, -3.47], "O111": [2.53, -2.0, -1.34], "Si21": [-2.27, 0.48, 2.92], "Si1": [3.3, -1.86, 0.12], "Si22": [0.57, -2.32, 2.95], "Si13": [-3.51, -0.82, 1.39], "O117": [-2.38, 2.77, -1.27], "Si14": [-0.66, -3.56, 1.41], "Si7": [-1.96, 3.36, 0.19]}}], "charges_tried_and_not_held_with_the_passivant": {"r²SCAN": {"−1": "an electron lay in the stack's own empty states, wholly or in part", "−2": "an electron lay in the stack's own empty states, wholly or in part"}}, "run_times": ["r²SCAN relaxation in our DFT code, 11 runs (288 to 289 atoms): 196 to 476 s each on 16 vCPUs (AMD EPYC, Intel Xeon).", "search of the defect's forms with the learned potential PET-MAD, 2 runs (288 atoms): 180 to 306 s each on 16 vCPUs (AMD EPYC).", "r²SCAN single point with a search for lower states in our DFT code, 7 runs (288 to 289 atoms): 196 to 568 s each on 32 vCPUs (AMD EPYC).", "r²SCAN rough single points on the proposed forms in our DFT code, 3 runs (288 atoms): 126 to 232 s each on 16 vCPUs (AMD EPYC, Intel Xeon).", "r²SCAN relaxation in our DFT code, 6 runs (288 atoms): 170 to 1,030 s each on 32 vCPUs (AMD EPYC).", "HSE06 relaxation in our DFT code, 2 runs (288 to 289 atoms): 436 to 642 s each on 32 vCPUs (AMD EPYC).", "HSE06 single point with a search for lower states in our DFT code, 4 runs (288 to 289 atoms): 74 to 87 s each on one H200.", "HSE06 relaxation in our DFT code, 2 runs (288 atoms): 27 to 47 s each on one H200.", "HSE06 relaxation in our DFT code (288 atoms): 37 s on one H100.", "HISS single point with a search for lower states in our DFT code, 3 runs (288 atoms): 84 to 104 s each on one H200.", "HISS single point with a search for lower states in our DFT code, 2 runs (288 to 289 atoms): 105 to 109 s each on one H100.", "TASK single point with a search for lower states in our DFT code, 4 runs (288 to 289 atoms): 206 to 634 s each on 32 vCPUs (AMD EPYC).", "HSE06 single point with a search for lower states in our DFT code (288 atoms): 1,695 s on 60 vCPUs (AMD EPYC)."]}